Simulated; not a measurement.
{"formula": "K2CeSbSe4", "space_group": "P2/m", "property": "orbital make-up of the electronic states", "method": {"name": "r²SCAN+rVV10, with Löwdin's projections of the states", "program": "our DFT code", "known_error": "In our tests on 61 crystals, our DFT code and VASP agreed within 0.05 eV on a centre and 1 point on a share nine times in ten, but another choice of orbitals often changes a share by 10 to 60% of itself, and typically moves a centre by 0.1 eV, or by 0.3 for an early metal's d and 0.7 for a metal's p."}, "notes": ["Our DFT code projects the states on free atoms' orbitals, made orthogonal by Löwdin's method, and our own script averages over energy, so counts and shares are approximate.", "A shell's centre is the mean energy of the middle 80% of its filled states, over all its element's atoms, and its marks are the means around their 10% and 90% points. Its count includes its share of the bonds, so a formally empty shell has one too.", "Energies are from the valence-band top, and states are counted down to −12 eV, or −17 for K 3p, Ce 5d, Sb 5s, Sb 5p and Se 4p. A shell may have gaps between its marks, so its centre is a mean and needn't be a level. Weight in a distant band can pull a mark far out, and the centre too.", "The shares of the highest filled and the lowest empty state are means over any states that are degenerate with them. Those within 0.3 eV can differ, since a flatter band nearby can outweigh that state.", "The rest of the states lies in shells that aren't named, such as most elements' outer s, or in no orbital, as between the atoms. Most metals' empty p shells aren't projected on, so their neighbours' counts and shares take in part of that weight.", "The d shell of Ce is wide enough to take in part of the neighbours' states, so its weight in the filled states can be too high.", "These states are calculated without spin–orbit coupling, which would split Ce 4f, Sb 5p and Se 4p.", "The remaining notes are on the crystal's structure and ground state.", "r²SCAN leaves the 4f electron of trivalent Ce at the Fermi level, which can make an insulator a metal. A partly filled 4f shell has several states in r²SCAN, and a calculation can end in one that is up to 0.1 eV per atom above the lowest.", "Beside the open 4f shell of trivalent Ce, Eu or Yb, the gap in r²SCAN+rVV10 usually opens at the 4f levels, and was 4 to 8 times too narrow in our tests on five oxides.", "With spin–orbit coupling a gap in r²SCAN+rVV10 is usually too narrow, so it needn't be nearer the real one than the gap without.", "r²SCAN+rVV10 can choose the wrong magnetic order, or give one to a crystal that really has none."], "caution": "The crystal's structure or ground state is in some doubt; see the notes after the results.", "structure": {"cell": {"a": 7.435, "b": 4.278, "c": 7.938, "beta": 108.02}, "sites": [["K", "1a", 0, 0, 0], ["K", "1e", 0.5, 0.5, 0], ["Ce", "1f", 0, 0.5, 0.5], ["Sb", "1g", 0.5, 0, 0.5], ["Se", "2m", 0.2448, 0, 0.7129], ["Se", "2n", 0.2694, 0.5, 0.2895]], "relaxed_in": "r²SCAN+rVV10", "starting_structure": "a calculated one from the Alexandria database"}, "values": {"filled_shells": {"K 3p": {"electrons_per_atom": 6.0, "centre_eV": -14.57, "lower_mark_eV": -14.8, "upper_mark_eV": -14.2}, "Ce 5d": {"electrons_per_atom": 1.8, "centre_eV": null, "lower_mark_eV": null, "upper_mark_eV": -2.0}, "Ce 4f": {"electrons_per_atom": 1.2, "centre_eV": -0.22, "lower_mark_eV": -2.1, "upper_mark_eV": 0.0}, "Sb 5s": {"electrons_per_atom": 1.9, "centre_eV": -8.92, "lower_mark_eV": -12.8, "upper_mark_eV": -1.5}, "Sb 5p": {"electrons_per_atom": 2.3, "centre_eV": null, "lower_mark_eV": null, "upper_mark_eV": -3.5}, "Se 4p": {"electrons_per_atom": 4.8, "centre_eV": -2.83, "lower_mark_eV": -4.6, "upper_mark_eV": -1.8}}, "shares_within_0.3_eV_of_the_valence_band_top_percent": {"Ce 4f": 99}, "shares_within_0.3_eV_of_the_conduction_band_bottom_percent": {"Sb 5p": 53, "Se 4p": 19, "Ce 4f": 6, "Ce 5d": 2, "the rest": 19}, "shares_of_the_highest_filled_state_percent": {"Ce 4f": 100}, "shares_of_the_lowest_empty_state_percent": {"Sb 5p": 58, "Se 4p": 10, "Ce 5d": 3, "the rest": 29}}, "ground_state": {"method": "r²SCAN+rVV10", "program": "our DFT code", "energy_above_hull_meV_per_atom": 17, "magnetic_order": "antiferromagnetic", "kind_of_order_is_decided_in_this_method": false}, "notes_on_the_results": {"notes": ["Part of Ce 5d lies far down, among the s bands, which pull its lower mark down to −12.5 eV, and can pull its centre too, which comes out at −3.99 eV, so neither is given as a value.", "Part of Sb 5p lies far down, among the s bands, which pull its lower mark down to −10.6 eV, and can pull its centre too, which comes out at −4.79 eV, so neither is given as a value.", "The highest energy at which K 3p holds most of the states is −14.26 eV, and the next band begins 0.10 eV above that.", "The remaining notes are on the crystal's structure and ground state.", "The magnetic order is undecided, since the lowest states are too close to rank with confidence."]}, "run_times": {"this_property": ["Our DFT code, r²SCAN+rVV10 single point with density of states (16 atoms, 4×4×4 k-mesh, 8×8×8 k-mesh for the density of states, spin-polarised): 3.5 min on 16 vCPUs (Intel Xeon)."]}}